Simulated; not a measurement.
{"property": "capture of carriers at a defect's level", "host": "crystalline InGaZnO₄, with Ga and Zn ordered in rows", "formula": "InGaZnO4", "space_group": "P2/m", "defect": "Sn on a site of In next to a vacancy of O", "symbol": "Sn_In–v_O", "level": "(+3/+2)", "lies_on": "site 1 of In's 2 kinds (6 O at a mean 2.19 Å in the crystal) and site 2 of O's 4 kinds (1 Ga and 3 In at a mean 2.15 Å in the crystal)", "series": ["Capture at the levels of Sn_In–v_O in crystalline InGaZnO₄, with Ga and Zn ordered in rows", "Capture at the (+3/+2) level of Sn_In in crystalline InGaZnO₄, with Ga and Zn ordered in rows, alone and with a neighbouring defect", "Capture at the (+3/+2) level of v_O in crystalline InGaZnO₄, with Ga and Zn ordered in rows, alone and with a neighbouring defect"], "method": "Every value is calculated by DFT, and not measured, in our plane-wave PAW DFT code. Each is under its method's name: the screened hybrid HSE06; DD-r²SCAN, which is r²SCAN with a share of 1/ε∞ = 0.247 of unscreened exact exchange; the middle-range hybrid HISS; or plain r²SCAN, whose gap is too narrow. The cell has 168 sites, on r²SCAN's lattice, with one mean-value k-point and smooth cutoffs centred on 510 eV (HSE06 and HISS) and 540 eV (DD-r²SCAN and r²SCAN). Each charge's start came from a search of many sites, shapes and spins in r²SCAN and HSE06, on an earlier build. HSE06 relaxed those starts. To find two states that a downhill path joins, one charge's structure is then given the other charge and relaxed. Each method relaxed both states at those spins, and followed each along the line through the minima, with closed shells kept unpolarised. Lower electronic states were searched for at both minima's structures, and not at the other points. The points take a looser SCF tolerance than the default, which moved a test's energy by under 0.2 meV. Where the carrier leaves its orbital on the defect, the difference of the two curves is extended as a straight line. Levels have Kumagai and Oba's correction (Phys. Rev. B 89, 195205), and count from that method's own band edges. The ions beyond the cell are added, as a second vibration that a point charge displaces, to the relaxation energies, Huang–Rhys factors, light, barriers and cross-sections. Cross-sections follow Alkauskas, Yan and Van de Walle (Phys. Rev. B 90, 075202), on each method's anharmonic curves. All take HSE06's electron–phonon coupling with the bands within 26 meV of the edge, uncorrected for the cell's charge, and a point charge's Sommerfeld factor at HSE06's harmonic mean mass. That analysis is by our own code. There is no spin–orbit coupling, dispersion term, vibrational entropy or narrowing of the gap by vibrations.", "lab_check": {"result": "This kind missed most of the marks that were set before it was compared with measurements. Only its levels passed. The figures are HSE06's, mostly for Si, Ge and GaN, and no gate oxide or silicon nitride was checked.", "levels": "Passed in HSE06 and DD-r²SCAN, and missed in the other two. 55 of 57 were found, and missed by 0.13 eV on average (10% of the gap), and by up to 0.67. DD-r²SCAN's missed by 0.13, HISS's by 0.18 and r²SCAN's by 0.28. Differences within a host missed by 0.14 eV, which is 90% of their mean size, though those over 0.2 eV had the right sign in 93% of pairs. The only three in oxides (Ga₂O₃ and ZnO) were all about 0.4 eV too shallow (34 to 71% of their depth). HSE06's gaps of GaN and AlN are 8% too narrow, and the other hybrids' 5 to 16% too wide. Oxides' gaps may be further off.", "relaxation_energies": "Missed. 20 were too large by 0.17 eV on average (53% of the measured mean), as an offset and not a factor, and the other hybrids' were larger still. In GaN about 0.07 eV of that comes from how the measured ones are defined. Changes within a host were good to 28%, and those over 0.1 eV had the right sign in 96% of pairs. Ten phonon energies were 37% too low, largely as they leave out the ions beyond the cell.", "light": "Missed. All 16 energies were too low, by 0.45 eV on average (17%; DD-r²SCAN's missed by 12% and HISS's by 11%) and by up to 1.3 in ZnO, though changes over 0.2 eV within a host all had the right sign. Ten widths in GaN were within 11% on average, but their order was unreliable.", "cross_sections": "Missed badly. 30 of 44 got a value. The 16 that release under three times their relaxation energy were off by a median factor of 10, and by up to 10⁵. The other 14 were off by a median factor of about 6,000, and by up to 10¹⁰ or more, nearly all too low, as were all 7 at attractive centres.", "barriers": "Missed. The cross-sections' own had a value for only 11, which missed by 0.02 eV on average, or as much as their size. Of the 16 classical barriers on the curves, 8 were under 0.1 eV, and the rest were 0.12 to 2.3 eV. So a high barrier or a small cross-section here doesn't show that the real capture is slow."}, "known_error": "A random sample, of 69 levels of 25 defects, was repeated in HSE06 in a cell about twice as large, at one k-point. In gaps over 2 eV the levels moved by 0.3% of the gap on average, the relaxation energies by 1.5% of their mean and the barriers by 5% of theirs. In narrower gaps those were 1.3%, 7% and 27%, the last mostly in a few cases. Cross-sections typically moved under twofold, but at worst by over 10⁵ (in Ge). By the later, fuller set of those repeats, about one in nine distances between the minima, and one in seven Huang–Rhys factors, moved by 10% or more. Searching 26 crossings in all coordinates changed their barriers by about 20% of their mean, and lowered 5 by over 0.1 eV. In a small cell, VASP's HSE06 repeated 172 sums of the two relaxation energies to 0.3% of their mean in the wider gaps, and to 0.5% in the narrower. In one more it ended in another electronic state, and was 55% higher. A barrier that rests on an extended curve is rough. Searching 61 defects again, with three times the random moves, found a lower state at 7 of their 183 stable charges (4%).", "definitions": "Q is the mass-weighted distance along the straight line from the higher charge's minimum (x = 0) to the lower's (x = 1). A charge's relaxation energy is its energy at the other's structure above its own minimum. Its phonon energy is from the cell's curvature along Q about that minimum, and its Huang–Rhys factor counts the phonons in its relaxation. A barrier on the curves is the least classical energy at which the two states meet, with the carrier at its band's edge. Tunnelling or a crossing off the line can make a real activation energy far lower, and a repulsive centre's field adds to it. Marcus's is (released − λ)²/4λ, for the mean relaxation energy λ, where the two are within twofold. A capture is inverted if it releases more than the final charge's relaxation energy. Light's energies are vertical ones, between the level and that band's edge. They're given where they lie in the gap and both charges keep the carrier on the defect, and don't show that it glows. A width is at half height, for a Gaussian. It takes one vibration along the line for all those in the cell, and so is narrower than they would give wherever soft and stiff ones both take part. A cross-section is for direct capture by many phonons alone, into one final structure, and is the coefficient over √(3kT/m), with the density-of-states mass. It leaves out capture through excited or hydrogen-like states, other vibrations, Auger capture and light, so a real one can be far larger. The carrier is taken to be in its band, though many oxides trap holes by themselves. A host's atom between the sites, with an empty site beside it, has sometimes just swung aside by about 1 Å, with its bonds whole. A small v is a vacancy.", "notes_with_values_in_HSE06_unless_they_name_another_method": ["Some of these results are doubtful; see the notes after them."], "band_gap_eV": {"HSE06": 3.02, "DD-r²SCAN": 4.08, "HISS": 4.04, "r²SCAN": 1.79}, "level_above_valence_band_eV": {"HSE06": 2.44, "DD-r²SCAN": 3.04, "HISS": 3.17, "r²SCAN": 1.38}, "distance_between_the_minima_u½Å": {"HSE06": 7.4, "DD-r²SCAN": 7.25, "HISS": 7.18, "r²SCAN": 7.89}, "longest_move_of_an_atom_Å": {"HSE06": 0.63, "DD-r²SCAN": 0.63, "HISS": 0.62, "r²SCAN": 0.63}, "part_of_each_relaxation_energy_from_ions_beyond_the_cell_eV": 0.26, "states": [{"charge": 3, "net_spin_μB": 0, "structure_in_HSE06": "One Sn lies 0.52 Å from a 6-fold site of In, with 6 O at 2.03 to 2.30 Å. A 4-fold site of O is empty, 2.70 Å from the Sn.", "relaxation_energy_eV": {"HSE06": 1.1, "DD-r²SCAN": 1.27, "HISS": 1.36, "r²SCAN": 0.91}, "phonon_energy_meV": {"HSE06": 20, "DD-r²SCAN": 21, "HISS": 20, "r²SCAN": 19}, "Huang_Rhys_factor": {"HSE06": 46.0, "DD-r²SCAN": 53.0, "HISS": 58.0, "r²SCAN": 38.0}}, {"charge": 2, "net_spin_μB": 1, "structure_in_HSE06": "One Sn lies on a 6-fold site of In, with 5 O at 2.08 to 2.11 Å. A 4-fold site of O is empty, 2.29 Å from the Sn.", "relaxation_is_a_rough_one_from_an_extended_curve_in": "HSE06, DD-r²SCAN, HISS and r²SCAN", "relaxation_energy_eV": {"HSE06": 0.94, "DD-r²SCAN": 1.01, "HISS": 1.06, "r²SCAN": 0.83}, "phonon_energy_meV": {"HSE06": 18, "DD-r²SCAN": 19, "HISS": 19, "r²SCAN": 17}, "Huang_Rhys_factor": {"HSE06": 42.0, "DD-r²SCAN": 43.0, "HISS": 45.0, "r²SCAN": 38.0}}], "electron_capture": {"reaction": "Sn_In–v_O(+3) + e⁻ → Sn_In–v_O(+2)", "centre": "attractive", "energy_released_eV": {"HSE06": 0.58, "DD-r²SCAN": 1.04, "HISS": 0.87, "r²SCAN": 0.41}, "barrier_rests_on_an_extended_curve_in": "HSE06, DD-r²SCAN, HISS and r²SCAN", "barrier_on_the_curves_eV": {"HSE06": 0.06, "DD-r²SCAN": 0.0, "HISS": 0.02}, "Marcus's_barrier_eV": {"HSE06": 0.05, "DD-r²SCAN": 0.0, "HISS": 0.02, "r²SCAN": 0.06}, "absorbed_light_that_frees_the_carrier_eV": {"HSE06": 1.68, "DD-r²SCAN": 2.32, "HISS": 2.24, "r²SCAN": 1.31}, "doubts_on_the_cross_section": "A value over 1.7e-13 cm² passes what s-wave scattering allows at 300 K, so it only shows that the capture is very fast.", "direct_multiphonon_cross_section_at_300_K_cm²": {"HSE06": 4.1e-12, "DD-r²SCAN": 2.8e-11, "HISS": 1.8e-11, "r²SCAN": 1.3e-12}, "its_range_among_the_hybrids_in_decades": 0.8, "in_HSE06": {"coupling_eV_per_u½Å": 0.12, "coupling_taken_at": "Sn_In–v_O(+2)", "Sommerfeld_factor_at_300_K": 21.0, "coefficient_at_300_K_cm³_per_s": 9.7e-05, "cross_section_cm²": {"150 K": 3.9e-12, "450 K": 4e-12}, "its_activation_energy_near_300_K_eV": 0.0}}, "hole_capture": {"reaction": "Sn_In–v_O(+2) + h⁺ → Sn_In–v_O(+3)", "centre": "repulsive", "energy_released_eV": {"HSE06": 2.44, "DD-r²SCAN": 3.04, "HISS": 3.17, "r²SCAN": 1.38}, "Marcus's_barrier_eV": {"HSE06": 0.49, "DD-r²SCAN": 0.79, "HISS": 0.79, "r²SCAN": 0.08}, "emitted_light_eV": {"HSE06": 1.34, "DD-r²SCAN": 1.77, "HISS": 1.81, "r²SCAN": 0.48}, "its_width_at_0_K_eV": {"HSE06": 0.38, "DD-r²SCAN": 0.4, "HISS": 0.41, "r²SCAN": 0.35}, "doubts_on_the_cross_section": "The coupling along the line is very weak, as it is where symmetry forbids it, so other vibrations, or a band just past the edge, may carry the capture. In r²SCAN the curves cross close to the minimum at which the coupling was taken, where a coupling that is linear in the move vanishes, so the cross-section may be off tenfold or more, mostly by being too small. A point charge overstates the repulsion of so heavy or weakly screened a carrier.", "direct_multiphonon_cross_section_at_300_K_cm²": {"HSE06": "under 1e-24", "DD-r²SCAN": "under 1e-24", "HISS": "under 1e-24", "r²SCAN": "under 1e-24"}, "in_HSE06": {"coupling_eV_per_u½Å": 0.0007, "coupling_taken_at": "Sn_In–v_O(+2)", "Sommerfeld_factor_at_300_K": 1.3e-06}}, "agreement_between_methods": {"the_level_lies": {"in the gap's upper half": "HSE06, DD-r²SCAN, HISS and r²SCAN"}, "the_lower_barrier_on_the_curves_is": {"the electron's": "HSE06, DD-r²SCAN and HISS", "neither, within 0.05 eV or both too high": "r²SCAN"}, "the_electron's_capture_is": {"not inverted": "HSE06, HISS and r²SCAN", "inverted": "DD-r²SCAN"}, "the_hole's_capture_is": {"inverted": "HSE06, DD-r²SCAN, HISS and r²SCAN"}, "range_of_λ_among_the_hybrids_as_percent_of_its_mean": 17}, "atoms_in_HSE06": {"orbital_that_takes_the_carrier": "By Löwdin's projections at x = 0.5 and one k-point, which can make like atoms differ, it has 13% on Sn1 (mostly s), 9% on In1 (mostly p), 8% on In2 (mostly p), 6% on O2 (mostly p) and 6% on O3 (mostly p), and 12% on the half of the atoms that is furthest from the defect.", "bonds_and_near_distances_that_change_most_Å_from_+3_to_+2": ["O6–Sn1 2.305 → 3.385", "Ga2–O6 2.979 → 2.154", "Ga1–Sn1 4.451 → 3.909", "In2–Sn1 3.728 → 3.464", "In1–Sn1 3.706 → 3.451", "Zn1–O11 2.421 → 2.312", "Zn2–O12 2.419 → 2.317", "Ga2–O13 1.837 → 1.934", "O10–Zn3 2.321 → 2.413"], "shortest_distances_between_a_vacancy's_neighbours_Å": ["In–In 3.57 → 3.46 (3.30 in the perfect crystal)", "In–Sn 3.71 → 3.45 (3.32 in the perfect crystal)", "In–Sn 3.73 → 3.46 (3.32 in the perfect crystal)", "In–Ga 4.11 → 4.03 (3.61 in the perfect crystal)", "In–Ga 4.15 → 4.05 (3.61 in the perfect crystal)", "Ga–Sn 4.45 → 3.91 (3.63 in the perfect crystal)"], "columns": "atom | place at x = 0, in Å from the defect's middle | move to x = 1, in Å | moments at x = 0 and 1, in μB | Bader charges likewise", "nearest_atoms": ["Sn1 | -0.94 -0.55 -0.80 | 0.16 0.09 0.46 | 0.00 0.25 | 2.53 2.14", "O2 | 0.94 -1.21 -1.22 | -0.05 -0.08 -0.10 | 0.00 0.09 | -1.29 -1.29", "O3 | -0.58 1.42 -1.22 | -0.10 -0.01 -0.10 | 0.00 0.09 | -1.29 -1.29", "O4 | -2.30 0.40 0.49 | -0.08 0.09 0.11 | 0.00 0.04 | -1.30 -1.29", "O5 | -0.81 -2.20 0.49 | 0.04 -0.10 0.11 | 0.00 0.04 | -1.30 -1.29", "Ga1 | 0.94 0.54 3.09 | -0.02 -0.01 -0.05 | 0.00 0.04 | 1.95 1.93", "In1 | 2.75 -0.46 -0.46 | -0.08 0.01 0.00 | 0.00 0.09 | 1.95 1.86", "In2 | 0.98 2.64 -0.49 | -0.04 -0.09 0.02 | 0.00 0.09 | 1.95 1.86", "O7 | 0.92 2.34 2.74 | -0.01 0.02 0.06 | 0.00 0.01 | -1.34 -1.34", "O8 | 2.49 -0.39 2.75 | 0.00 -0.01 0.05 | 0.00 0.01 | -1.34 -1.34", "Zn1 | -2.32 0.50 2.54 | -0.03 0.03 0.09 | 0.00 0.00 | 1.37 1.37", "Zn2 | -0.72 -2.27 2.55 | 0.00 -0.03 0.08 | 0.00 0.00 | 1.37 1.37", "Ga2 | -0.76 -0.42 -6.08 | -0.01 -0.01 0.20 | 0.00 0.00 | 1.96 1.99", "Zn3 | -2.42 -3.31 -5.97 | -0.01 0.00 -0.03 | 0.00 0.00 | 1.36 1.36"]}, "curves_in_HSE06": {"columns": "x | Q in u½Å | the cell's energy in eV above its own minimum, of Sn_In–v_O(+3) | of Sn_In–v_O(+2). Brackets mark a point that the curve leaves out, as one charge's electrons are changing their state there or before it, and a dash one that wasn't obtained.", "points": ["-0.57 | -4.22 | 2.704 | (3.299)", "-0.47 | -3.52 | 1.472 | (2.061)", "-0.35 | -2.62 | 0.612 | (1.187)", "-0.31 | -2.31 | 0.432 | (1.000)", "0.00 | 0.00 | 0.000 | (0.463)", "0.17 | 1.23 | 0.047 | (0.399)", "0.33 | 2.47 | 0.144 | (0.337)", "0.50 | 3.70 | 0.263 | 0.248", "0.67 | 4.93 | 0.405 | 0.141", "0.83 | 6.17 | 0.588 | 0.044", "1.00 | 7.40 | 0.842 | 0.000", "1.31 | 9.73 | 1.712 | 0.298", "1.43 | 10.55 | 2.247 | 0.639", "1.58 | 11.66 | 3.336 | 1.474", "1.70 | 12.60 | 4.754 | 2.694"]}, "host_crystal": {"primitive_cell_Å": ["6.6346 0.0248 0.0275", "-1.6479 2.8543 0.0000", "1.6985 0.9806 8.6074"], "supercell_matrix": [[-2, -3, 1], [0, 3, -1], [-1, -3, -1]], "nearest_image_Å": 13.2, "means_over_directions_in_r²SCAN": {"optical_permittivity": 4.05, "static_permittivity": 11.9, "mean_longitudinal_optical_phonon_meV": 70}, "masses_of_one_band_and_valley_in_HSE06": {"electron": {"density_of_states": 0.25, "harmonic_mean": 0.25}, "hole": {"density_of_states": 2.1, "harmonic_mean": 1.7}}}, "notes_on_the_results": {"notes_with_values_in_HSE06_unless_they_name_another_method": ["This Sn_In–v_O(+2) lies 0.05 eV above the lowest that was found at that charge, which lies on site 2 of In's 2 kinds (6 O at a mean 2.19 Å in the crystal) and site 4 of O's 4 kinds (3 In and 1 Zn at a mean 2.12 Å in the crystal). The level between the two charges' lowest states, which needs a change of site, is at 2.39 eV from the valence band's edge.", "Sn_In–v_O(+2) is never the lowest charge (a negative U), by at least 0.22 eV: +3 and +1 are equal at 2.17 eV from the valence band's edge, though their lowest states and its own aren't all on one kind of site.", "In the search for starts this pair at +3 and +2 lay above its separated parts at every Fermi level, so there it isn't bound, and would last only while they can't move.", "In HSE06, DD-r²SCAN, HISS and r²SCAN an atom moves by over 0.6 Å, so one straight vibration describes the change only roughly."]}, "run_times": ["HSE06 relaxation and search for lower electronic states in our DFT code, 3 runs (167 atoms): 464 to 1,789 s each on 32 vCPUs (AMD EPYC, Intel Xeon).", "HSE06 in our DFT code: both charges' relaxations, the points of both curves, and the searches for lower electronic states (167 atoms): 9,247 s on 32 vCPUs (Intel Xeon).", "HSE06 relaxation of the perfect supercell, and band edges in the primitive cell, in our DFT code (168 atoms): 20 s on one H200.", "HSE06 electron–phonon couplings with the band edges in our DFT code (167 atoms): 5,265 s on 32 vCPUs (AMD EPYC 9755).", "DD-r²SCAN in our DFT code: both charges' relaxations, the points of both curves, and the searches for lower electronic states (167 atoms): 11,452 s on 32 vCPUs (Intel Xeon).", "DD-r²SCAN relaxation of the perfect supercell, and band edges in the primitive cell, in our DFT code (168 atoms): 27 s on one H200.", "HISS in our DFT code: both charges' relaxations, the points of both curves, and the searches for lower electronic states (167 atoms): 5,537 s on 32 vCPUs (Intel Xeon).", "HISS relaxation of the perfect supercell, and band edges in the primitive cell, in our DFT code (168 atoms): 41 s on one H200.", "r²SCAN in our DFT code: both charges' relaxations, the points of both curves, and the searches for lower electronic states (167 atoms): 3,588 s on 32 vCPUs (Intel Xeon).", "r²SCAN relaxation of the perfect supercell, and band edges in the primitive cell, in our DFT code (168 atoms): 18 s on 32 vCPUs (AMD EPYC)."]}